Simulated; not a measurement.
{"formula": "La2Au4Zn5", "space_group": "Fmmm", "property": "electric field gradients and quadrupole couplings", "method": {"name": "r²SCAN", "program": "dft", "known_error": "These runs use's own PAW data, which differ from the ground state's."}, "notes": ["The gradients are for atoms at rest. Vzz is the tensor's principal value of largest size. A coupling is the size of eQVzz/h, for the isotope's tabulated quadrupole moment Q (Stone, IAEA, INDC(NDS)-0833, 2021). A site's number counts its element's sites in the structure's order.", "Spin–orbit coupling is left out, which can move the gradients at and beside Au. In our tests it moved some heavy elements' by next to nothing, and Bi's in Bi₂Se₃ by over half."], "caution": "Some of these results are doubtful; see the notes after them.", "structure": {"cell": {"a": 5.537, "b": 9.553, "c": 16.741}, "sites": [["La", "8i", 0, 0, 0.3634], ["Au", "16m", 0, 0.1569, 0.1301], ["Zn", "4a", 0, 0, 0], ["Zn", "8e", 0.25, 0.25, 0], ["Zn", "8f", 0.25, 0.25, 0.25]], "relaxed_in": "r²SCAN", "starting_structure": "a calculated one from the Alexandria database"}, "values": {"sites": {"La": {"Vzz_1e21_V_per_m2": 14.7, "asymmetry": 0.19, "isotope": "139La", "quadrupole_coupling_size_MHz": 73.3, "highest_NQR_line_MHz": 15.7}, "Au": {"Vzz_1e21_V_per_m2": -16.3, "asymmetry": 0.4, "Vzz_axis": "at 32° to its shortest bond (to Zn)", "isotope": "197Au", "quadrupole_coupling_size_MHz": 215, "highest_NQR_line_MHz": 110}, "Zn1": {"Vzz_1e21_V_per_m2": 6.1, "asymmetry": 0.88, "isotope": "67Zn", "quadrupole_coupling_size_MHz": 18.0, "highest_NQR_line_MHz": 4.86}, "Zn2": {"Vzz_1e21_V_per_m2": 3.49, "asymmetry": 0.8, "isotope": "67Zn", "quadrupole_coupling_size_MHz": 10.3, "highest_NQR_line_MHz": 2.81}, "Zn3": {"Vzz_1e21_V_per_m2": 6.36, "asymmetry": 0.95, "isotope": "67Zn", "quadrupole_coupling_size_MHz": 18.8, "highest_NQR_line_MHz": 5.0}}}, "ground_state": {"method": "r²SCAN", "program": "dft", "energy_above_hull_meV_per_atom": 11, "magnetic_order": "none"}, "notes_on_the_results": {"notes": ["By Löwdin's projections in the DFT code, Au's d orbitals hold 9.68 electrons, and dxy + dx²−y² − (dxz + dyz)/2 − dz² is 0.00, with z along the axis of Vzz. These counts move charge from anions to cations, so they compare only between sites with like neighbours, and to about 0.03 electron. A positive imbalance makes Vzz more positive, but uneven p orbitals, which aren't counted, often outweigh it.", "The gradient at Au is less sure than the known error says. Those of linear gold(I) were 11 to 38% too small, and those of square-planar gold(III) up to 1.9 mm/s off, most of all where the measured one is near zero.", "At La, Zn1, Zn2 and Zn3, a coarser mesh of k-points may change the gradient by up to a quarter, or by 0.04 × 10²¹ V/m² where it is small.", "Where the asymmetry is near 1, Vzz's sign and axis say little."]}, "run_times": {"this_property": ["r²SCAN single point with electric field gradients (11 atoms, 864 k-points): 93 s on 4 vCPUs (Intel Xeon).", "r²SCAN single point with electric field gradients on a coarser k-mesh as a check (11 atoms, 405 k-points): 96 s on 4 vCPUs (Intel Xeon).", "r²SCAN single point (11 atoms, 405 k-points): 72 s on 4 vCPUs (AMD EPYC).", "Together these used 17 vCPU-minutes."]}}